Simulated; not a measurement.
{"formula": "Bi2CuFeO6", "space_group": "R3", "property": "magnetic ground state among collinear orders", "method": {"name": "r²SCAN+U (U = 2.5 eV on Fe)", "program": "dft", "known_error": "On oxides and halides with a U in our tests, it told rightly whether a magnet has a net moment or is an antiferromagnet in 158 of 184, missed measured ordered moments by 0.3 μB on average, and gave an order to 10 of 11 that really have none. Its competing phases and elements may have used any of our builds. Put on one zero, their energies agreed within 0.13 meV per atom in nine of ten, but about one magnetic run in fifty ended in another state."}, "notes": ["The moments are spins alone, and a site's is that within a sphere whose radius is about 0.4 of its atom's shortest bond.", "A label such as O1 counts that element's sites, in the structure's order.", "The values with spin–orbit coupling rest on a further run, with no atom moved and the spins started along c. All the others leave it out.", "r²SCAN binds monovalent Cu in oxides too weakly against divalent Cu and the metal, by about 0.1 eV for each Cu atom in our test against measurement. So it makes Cu₂O unstable against CuO and Cu, though the real one is stable."], "caution": "Some of these results are doubtful; see the notes after them.", "values": {"magnetic_order": "ferrimagnetic", "kind_of_order_is_decided_in_this_method": true, "net_moment_μB_per_formula_unit": 3.0, "magnetisation_T": 0.29, "site_moments_μB": {"Cu": -0.91, "Fe": 3.78, "O1": -0.08}, "with_spin_orbit": {"sizes_of_spin_moments_μB": {"Cu": 0.91, "Fe": 3.78}, "net_spin_moment_μB_per_formula_unit": 2.99}, "without_it_on_the_same_k_points": {"sizes_of_spin_moments_μB": {"Cu": 0.91, "Fe": 3.78}, "net_spin_moment_μB_per_formula_unit": 3.0}, "list_of_orders": [{"order": "parallel spins (0.5 μB on Cu)", "energy_meV_per_magnetic_atom": 0}, {"order": "spins opposed in 2/3 of the Cu–Fe pairs at 3.92 Å, 2/3 at 3.95 Å and 1/3 of the Cu–Cu pairs at 5.58 Å", "energy_meV_per_magnetic_atom": 92}, {"order": "spins opposed in 2/3 of the Cu–Fe pairs at 3.92 Å, 2/3 at 3.95 Å and 2/3 of the Cu–Cu pairs at 5.58 Å", "energy_meV_per_magnetic_atom": 105}]}, "structure": {"cell": {"a": 5.531, "c": 13.688}, "sites": [["Bi", "3a", 0, 0, 0], ["Bi", "3a", 0, 0, 0.4978], ["Cu", "3a", 0, 0, 0.7181], ["Fe", "3a", 0, 0, 0.222], ["O", "9b", 0.1104, 0.3519, 0.7897], ["O", "9b", 0.1132, 0.7639, 0.29]], "relaxed_in": "r²SCAN+U (U = 2.5 eV on Fe)", "starting_structure": "a calculated one, made by putting other elements into a structure from the Materials Project or the Crystallography Open Database and relaxing it with the learned potential PET-OMat"}, "ground_state": {"method": "r²SCAN+U", "program": "dft", "energy_above_hull_meV_per_atom": 40}, "notes_on_the_results": {"notes": ["By their coarse meshes of k-points, the list's energies can be several meV off.", "Spins are opposed in all of the Cu–Fe pairs at 3.89 Å and in all at 3.96 Å. The pairs that O bridges at over 140° are Cu–O–Fe at 3.89 Å (157°) and 3.96 Å (156°), all opposed.", "This is the lowest state found from 16 collinear starts. The list's distances and energies, per Cu or Fe atom, are from rougher runs with fewer k-points, on the structure relaxed from parallel spins. The order that ends lowest has all of Cu–Fe at 3.92 Å, all at 3.95 Å and none of Cu–Cu at 5.58 Å opposed. The list leaves out further states, from +127 up.", "The crystal has moments on Cu, which has no U, and in our tests on such compounds the gap in r²SCAN+U was typically a third of HSE06's."]}}